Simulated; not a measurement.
{"formula": "MnSn2SbTe5", "space_group": "Cmc2_1", "property": "orbital make-up of the electronic states", "method": {"name": "r²SCAN+rVV10, with Löwdin's projections of the states", "program": "our DFT code", "known_error": "In our tests on 61 crystals, our DFT code and VASP agreed within 0.05 eV on a centre and 1 point on a share nine times in ten, but another choice of orbitals often changes a share by 10 to 60% of itself, and typically moves a centre by 0.1 eV, or by 0.3 for an early metal's d and 0.7 for a metal's p."}, "notes": ["Our DFT code projects the states on free atoms' orbitals, made orthogonal by Löwdin's method, and our own script averages over energy, so counts and shares are approximate.", "A shell's centre is the mean energy of the middle 80% of its filled states, over all its element's atoms, and its marks are the means around their 10% and 90% points. Its count includes its share of the bonds, so a formally empty shell has one too.", "Energies are from the valence-band top, and states are counted down to −12 eV, or −17 for Sn 5s, Sn 5p, Sb 5s, Sb 5p, Te 5s and Te 5p. A shell may have gaps between its marks, so its centre is a mean and needn't be a level. Weight in a distant band can pull a mark far out, and the centre too.", "The shares of the highest filled and the lowest empty state are means over any states that are degenerate with them. Those within 0.3 eV can differ, since a flatter band nearby can outweigh that state.", "The rest of the states lies in shells that aren't named, such as most elements' outer s, or in no orbital, as between the atoms. Most metals' empty p shells aren't projected on, so their neighbours' counts and shares take in part of that weight.", "These states are calculated without spin–orbit coupling, which would split Sb 5p, Sn 5p and Te 5p, and could mix or swap the make-up of the band edges.", "The remaining notes are on the crystal's structure and ground state.", "r²SCAN+rVV10 can choose the wrong magnetic order, or give one to a crystal that really has none."], "caution": "The crystal's structure or ground state is in some doubt; see the notes after the results.", "structure": {"cell": {"a": 4.241, "b": 19.151, "c": 13.777}, "sites": [["Mn", "4a", 0, 0.0342, 0], ["Sn", "4a", 0, 0.3715, 0.0975], ["Sn", "4a", 0, 0.3886, 0.752], ["Sb", "4a", 0, 0.2835, 0.435], ["Te", "4a", 0, 0.0312, 0.6711], ["Te", "4a", 0, 0.0976, 0.424], ["Te", "4a", 0, 0.1569, 0.096], ["Te", "4a", 0, 0.2344, 0.7872], ["Te", "4a", 0, 0.4272, 0.3895]], "relaxed_in": "r²SCAN+rVV10", "starting_structure": "a calculated one from the Alexandria database"}, "values": {"filled_shells": {"Mn 3d": {"electrons_per_atom": 5.5, "centre_eV": -3.18, "lower_mark_eV": -4.2, "upper_mark_eV": -1.3}, "Sn 5s": {"electrons_per_atom": 1.9, "centre_eV": -6.15, "lower_mark_eV": -9.0, "upper_mark_eV": -1.3}, "Sn 5p": {"electrons_per_atom": 2.0, "centre_eV": null, "lower_mark_eV": null, "upper_mark_eV": -1.0}, "Sb 5s": {"electrons_per_atom": 1.9, "centre_eV": -9.09, "lower_mark_eV": -12.6, "upper_mark_eV": -2.9}, "Sb 5p": {"electrons_per_atom": 2.8, "centre_eV": null, "lower_mark_eV": null, "upper_mark_eV": -1.5}, "Te 5s": {"electrons_per_atom": 1.8, "centre_eV": -11.11, "lower_mark_eV": -12.3, "upper_mark_eV": -7.1}, "Te 5p": {"electrons_per_atom": 4.4, "centre_eV": -2.6, "lower_mark_eV": -5.4, "upper_mark_eV": -0.7}}, "shares_within_0.3_eV_of_the_valence_band_top_percent": {"Te 5p": 69, "Sn 5s": 10, "Mn 3d": 7, "Sn 5p": 6, "Sb 5p": 3, "Sb 5s": 2, "Te 5s": 1, "the rest": 3}, "shares_within_0.3_eV_of_the_conduction_band_bottom_percent": {"Te 5p": 58, "Mn 3d": 17, "Sn 5p": 10, "Sb 5p": 5, "Te 5s": 3, "Sn 5s": 2, "Sb 5s": 1, "the rest": 3}, "shares_of_the_highest_filled_state_percent": {"Te 5p": 69, "Sn 5s": 14, "Mn 3d": 8, "Sn 5p": 3, "Sb 5p": 3, "Te 5s": 1, "the rest": 2}, "shares_of_the_lowest_empty_state_percent": {"Te 5p": 53, "Mn 3d": 18, "Sn 5p": 16, "Sb 5p": 5, "Te 5s": 3, "Sn 5s": 2, "Sb 5s": 1, "the rest": 3}}, "ground_state": {"method": "r²SCAN+rVV10", "program": "our DFT code", "energy_above_hull_meV_per_atom": 77, "magnetic_order": "antiferromagnetic"}, "notes_on_the_results": {"notes": ["Part of Sn 5p lies far down, among the s bands, which pull its lower mark down to −10.2 eV, and can pull its centre too, which comes out at −3.35 eV, so neither is given as a value.", "Part of Sb 5p lies far down, among the s bands, which pull its lower mark down to −9.1 eV, and can pull its centre too, which comes out at −3.77 eV, so neither is given as a value.", "The remaining notes are on the crystal's structure and ground state.", "Calculated moments can open a gap as narrow as this crystal's in one that is really a metal, as r²SCAN's do in TaSe₂, though a real gap may also be wider."]}, "run_times": {"this_property": ["Our DFT code, r²SCAN+rVV10 single point with density of states (36 atoms, 60 k-points, 168-point k-mesh for the density of states, spin-polarised): 9.7 min on 16 vCPUs (AMD EPYC)."]}}